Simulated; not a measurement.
{"formula": "CaTe2O5", "space_group": "P2_1/c", "property": "relaxed structure and ground state", "method": {"name": "r²SCAN+D3", "program": "dft", "in_general": "The crystal is relaxed with density functional theory in a plane-wave PAW code, using r²SCAN+D3, with spin. That is r²SCAN, a meta-GGA functional, with the D3(BJ) correction for dispersion forces. DFT starts from a learned potential's guess (PET-MAD or PET-OMat) where that lies near the starting structure, and from the starting structure too where the guess goes far. A few collinear magnetic orders are tried wherever a moment survives, and the relaxation keeps the starting symmetry unless such an order lowers it. All this is at 0 K, for perfectly ordered crystals, without zero-point energy, spin–orbit coupling or a Hubbard U. D3 adds an attraction between pairs of atoms, whose strength goes by their elements and their numbers of neighbours. It is used with Becke–Johnson damping and without its three-body term. D4 has one, but its pair terms differ too, since they depend on charges and have other fitted numbers. In the binding between layers, chains or molecules, that difference outweighed the triples in about half of 38 crystals that we compared. For some elements the pairs' strength can change abruptly with the number of neighbours, which put steps of up to 75 meV per atom in the energies of their measured crystals as we scaled the cells. Such steps turned up with Cr, Mn, Fe, Co, Ni, Ge, Mo, Tc, Ru, Pd, In, Sn, W, Re, Tl and Pb, though seldom with some of them."}, "structure": {"cell": {"a": 9.386, "b": 5.661, "c": 11.035, "beta": 115.12}, "sites": [["Ca", "4e", 0.0203, 0.2022, 0.1394], ["Te", "4e", 0.2653, 0.6801, 0.2247], ["Te", "4e", 0.3499, 0.148, 0.4912], ["O", "4e", 0.1172, 0.6451, 0.588], ["O", "4e", 0.1449, 0.5061, 0.2909], ["O", "4e", 0.2023, 0.5221, 0.8468], ["O", "4e", 0.2279, 0.0935, 0.601], ["O", "4e", 0.4795, 0.6073, 0.0923]], "relaxed_in": "r²SCAN+D3", "starting_structure": "a measured one from the Crystallography Open Database", "before_relaxation": {"space_group": "P2_1/c", "cell": {"a": 9.382, "b": 5.709, "c": 11.132, "beta": 115.11}, "sites": [["Ca", "4e", 0.0191, 0.2031, 0.139], ["Te", "4e", 0.264, 0.678, 0.2205], ["Te", "4e", 0.3491, 0.1447, 0.4904], ["O", "4e", 0.1183, 0.6442, 0.5884], ["O", "4e", 0.1455, 0.5105, 0.2882], ["O", "4e", 0.203, 0.5176, 0.8467], ["O", "4e", 0.2264, 0.0903, 0.5982], ["O", "4e", 0.4774, 0.6062, 0.0903]]}}, "values": {"volume_Å3_per_atom": 16.59, "density_g_per_cm3": 4.7, "formation_energy_eV_per_atom": -1.789, "band_gap_eV": 3.82, "least_direct_gap_eV": 3.89, "magnetic_order": "none"}, "measured": ["Measured at an unlisted temperature: a = 9.382 Å, b = 5.709 Å, c = 11.132 Å and β = 115.11° (Weil and Stöger, Acta Crystallographica C, 2008; COD 2016767). The relaxed volume is 1.7% smaller. In the measured cell, the relaxed fractional coordinates put every atom within 0.05 Å of its measured place."], "notes_on_the_results": {"notes": ["Relaxed CaTe₂O₅: space group P2_1/c, 32 atoms in the primitive cell, 16.59 Å³ per atom, 4.70 g/cm³", "Neighbours: Ca has 7 O at 2.29 to 2.66 Å. Te1 has 4 O (3 at 1.85 to 1.99 and 1 at 2.38 Å). Te2 has 4 O at 1.87 to 2.17 Å. O1 and O2 have 1 Te at 1.85 to 1.87 Å and 2 Ca at 2.29 to 2.34 Å. O3 has 2 Te at 1.87 and 2.38 Å and 2 Ca at 2.54 and 2.66 Å. O4 has 2 Te at 1.99 and 2.01 Å (123° apart) and 1 Ca at 2.45 Å. O5 has 2 Te at 1.91 and 2.17 Å (103° apart). The shortest Ca–Ca distance is 3.72 Å.", "Formation energy: −1.789 eV per atom, from fcc Ca (space group Fm-3m), trigonal Te (space group P3_121) and O₂ molecules.", "Magnetism: no moments survive from a start with parallel spins.", "Band gap (r²SCAN+D3): 3.82 eV, indirect, from a point near k = (0.5, 0.25, 0) to Γ. The least direct gap is 3.89 eV, at Γ. Here k is in the reciprocal axes of the conventional cell."]}, "run_times": {"this_calculation": ["The learned potential PET-MAD, first guess at the structure, which DFT may not use (32 atoms): 17 s on 4 vCPUs (AMD EPYC).", "r²SCAN+D3 single point, 2 runs (32 atoms): 14 s (16 k-points, spin-polarised) and 20 s (96 k-points) on 16 vCPUs.", "r²SCAN+D3 relaxation (32 atoms, 16 k-points, 10 steps): 41 s on 16 vCPUs (Intel Xeon).", "r²SCAN+D3 single point with band energies, 3 runs (32 atoms, 24 k-points): from 11 s (bands at 15 k-points) to 30 s (bands at 20 k-points) on 16 vCPUs (AMD EPYC), summing to 57 s.", "s-dftd3, D3 dispersion energies at several volumes (32 atoms): 1 s on 4 vCPUs (AMD EPYC).", "Together these used 36 vCPU-minutes."]}}